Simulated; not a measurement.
{"formula": "CaLaY2Sb4", "space_group": "P2/m", "property": "electric field gradients and quadrupole couplings", "method": {"name": "r²SCAN+rVV10", "program": "dft", "known_error": "In our tests on 74 crystals, 83 quadrupole couplings of various elements lay typically 10% from the measured ones, and within 25% four times in five, though small ones can be far off."}, "notes": ["The gradients are for atoms at rest. Vzz is the tensor's principal value of largest size. A coupling is the size of eQVzz/h, for the isotope's tabulated quadrupole moment Q (Stone, IAEA, INDC(NDS)-0833, 2021). A site's number counts its element's sites in the structure's order.", "Spin–orbit coupling is left out, which can move the gradients at and beside Sb. In our tests it moved some heavy elements' by next to nothing, and Bi's in Bi₂Se₃ by over half."], "structure": {"cell": {"a": 7.671, "b": 4.452, "c": 7.828, "beta": 109.27}, "sites": [["Ca", "1a", 0, 0, 0], ["La", "1e", 0.5, 0.5, 0], ["Y", "1f", 0, 0.5, 0.5], ["Y", "1g", 0.5, 0, 0.5], ["Sb", "2m", 0.2436, 0, 0.7369], ["Sb", "2n", 0.2528, 0.5, 0.2625]], "relaxed_in": "r²SCAN+rVV10", "starting_structure": "a calculated one from the Alexandria database"}, "values": {"sites": {"Ca": {"Vzz_1e21_V_per_m2": -0.09, "asymmetry": 0.43, "isotope": "43Ca", "quadrupole_coupling_size_MHz": 0.085, "highest_NQR_line_MHz": 0.018}, "La": {"Vzz_1e21_V_per_m2": 0.65, "asymmetry": 0.06, "isotope": "139La", "quadrupole_coupling_size_MHz": 3.25, "highest_NQR_line_MHz": 0.696}, "Y1": {"Vzz_1e21_V_per_m2": -0.34, "asymmetry": 0.29}, "Y2": {"Vzz_1e21_V_per_m2": -0.47, "asymmetry": 0.62}, "Sb1": {"Vzz_1e21_V_per_m2": 2.36, "asymmetry": 0.01, "Vzz_axis": "towards a neighbouring Y", "isotope": "121Sb", "quadrupole_coupling_size_MHz": 31.0, "highest_NQR_line_MHz": 9.29}, "Sb2": {"Vzz_1e21_V_per_m2": -2.95, "asymmetry": 0.38, "Vzz_axis": "at 25° to its shortest bond (to Y)", "isotope": "121Sb", "quadrupole_coupling_size_MHz": 38.8, "highest_NQR_line_MHz": 11.3}}}, "ground_state": {"method": "r²SCAN+rVV10", "program": "dft", "energy_above_hull_meV_per_atom": 52, "magnetic_order": "none"}, "notes_on_the_results": {"notes": ["By Löwdin's projections, Sb1's p orbital along the axis of Vzz holds 1.33 electrons, and the two across it 1.31 each on average; Sb2's p orbital along the axis of Vzz holds 1.32 electrons, and the two across it 1.33 each on average. These counts move charge from anions to cations, so they compare only between sites with like neighbours, and to about 0.03 electron. In our tests an imbalance of under 0.2 electron followed the gradient poorly.", "At Ca, La, Y1 and Y2, a coarser mesh of k-points may change the gradient by up to a quarter, or by 0.04 × 10²¹ V/m² where it is small."]}, "run_times": {"this_property": ["r²SCAN+rVV10 single point with electric field gradients, 2 runs (8 atoms): 23 s (686 k-points) and 32 s (1,620 k-points) on 16 vCPUs (AMD EPYC).", "r²SCAN+rVV10 single point (8 atoms, 336 k-points): 10 s on 16 vCPUs (AMD EPYC).", "Together these used 17 vCPU-minutes."]}}